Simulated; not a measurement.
{"formula": "CuGa2Cl8", "space_group": "P2_1/c", "property": "refractive index and optical absorption", "method": {"name": "r²SCAN+rVV10 by independent particles, moved to HSE06's gap, without excitons, local fields, phonons or spin–orbit coupling", "program": "dft", "known_error": "We have no test on magnets, and in our tests on 54 other crystals with direct gaps over 1.2 eV, it missed the refractive index measured below the gap by 3% on average."}, "notes": ["The onsets share the error of HSE06's gap. In our tests on 44 magnetic insulators of 3d metals, HSE06 missed the measured gap, mostly an edge of absorption, by 0.7 eV on average, and was usually too wide.", "Coordinates of k are in the reciprocal axes of the conventional cell.", "The remaining notes are on the crystal's structure and ground state.", "Without a U, the gap in r²SCAN+rVV10 of a compound with moments on an open d shell can be several times too narrow.", "r²SCAN+rVV10 can choose the wrong magnetic order, or give one to a crystal that really has none."], "caution": "Some of these results are doubtful; see the notes after them.", "values": {"refractive_index_at_long_wavelengths": 1.75, "electronic_permittivity": 3.07, "refractive_index_at_589_nm": 1.79, "refractive_index_at_589_nm_by_polarisation": {"at 31° from a": 1.75, "along b": 1.78, "at 34° from c": 1.84}, "birefringence_at_long_wavelengths": 0.069, "birefringence_at_589_nm": 0.088, "abbe_number": 23, "onset_of_direct_absorption_at_1_per_μm_eV": 3.07, "onset_above_band_gap_eV": 0.1, "onset_of_direct_absorption_at_10_per_μm_eV": 4.83, "direct_absorption_at_589_nm_per_μm": 0, "efficiency_of_an_ideal_solar_cell_0.5_μm_thick_by_direct_absorption_percent": 2.5}, "structure": {"cell": {"a": 6.351, "b": 7.35, "c": 12.016, "beta": 93.21}, "sites": [["Cu", "2a", 0, 0, 0], ["Ga", "4e", 0.1895, 0.2374, 0.6919], ["Cl", "4e", 0.1328, 0.7309, 0.3942], ["Cl", "4e", 0.1716, 0.2259, 0.3687], ["Cl", "4e", 0.3046, 0.0042, 0.1142], ["Cl", "4e", 0.3543, 0.0064, 0.6372]], "relaxed_in": "r²SCAN+rVV10", "starting_structure": "a measured one from the Crystallography Open Database"}, "ground_state": {"method": "r²SCAN+rVV10", "program": "dft", "energy_above_hull_meV_per_atom": 0, "magnetic_order": "ferromagnetic", "kind_of_order_is_decided_in_this_method": false}, "notes_on_the_results": {"notes": ["Every transition is moved up by 1.81 eV, which makes the least direct gap 3.04 eV, as in HSE06. The band gap in HSE06 is 2.97 eV, and without a phonon or the flip of a spin nothing is absorbed between the two.", "The transition across r²SCAN+rVV10's least direct gap, at the zone-boundary point k = (0.5, 0, 0), is forbidden or nearly so: its Kane energy 2|p|²/m is under 0.01 eV. No transition at that point up to 3.0 eV higher has a mean Kane energy of 1 eV.", "Some polarisation reaches 1 per μm at 3.05 eV, but from 3.21 to 3.42 eV none does, and only at 3.47 eV do they all. The first polarisation lies along b and the last along b, 0° apart. In between, the strongest absorption falls back to 0.00 per μm, at 3.32 eV.", "Up to 10 eV, the mean ε₂, smoothed by 0.1 eV, has 5 peaks, of which the lowest in energy and the most prominent are 0.67 at 3.6 eV, 1.2 at 4.9 eV, 1.4 at 7.8 eV and 3.3 at 9.1 eV.", "The mean indices, the absorption, its onsets and the efficiency are from n and k averaged over the three principal polarisations, whose permittivities are the eigenvalues of the complex tensor. The electronic permittivity is the mean of those eigenvalues in the static limit, and so needn't be the mean index squared.", "Sunlight (AM1.5G) offers 2.0 mA/cm² above the band gap of 2.97 eV, of which a film 500 nm thick on a mirror, with no reflection at its front, absorbs 1.0 by direct transitions. With only the radiative loss of a perfect absorber with that gap, a film's efficiency would be 2.5%. That is as uncertain as the absorption near the edge.", "The shift exceeds the gap that it corrects, so the strength of the absorption near the edge is uncertain. Where that absorption is strong, the index is uncertain too, even at long wavelengths. In a magnet one shift for all transitions is crude, and those within an ion's own shell, which colour many such crystals, are missing. Local fields would lower the index and the absorption most for light polarised perpendicular to its layers. In our tests on four layered semiconductors, that index less the one within the layers was 0.2 to 0.6 too high, so a large birefringence may be half the real one, and a small one many times too small or of the wrong sign.", "A weaker band lies below the main absorption, and the onset at 1 per μm may be either's.", "The remaining notes are on the crystal's structure and ground state.", "Its volume ends 5% smaller than in the measured structure from which it began. The calculation leaves out thermal and zero-point expansion.", "The magnetic order is undecided, since the lowest states are too close to rank with confidence."]}, "run_times": {"this_property": ["HSE06 single point with band energies (22 atoms, 18 k-points, bands at 7 k-points, spin-polarised): 41 s on 32 vCPUs (AMD EPYC).", "r²SCAN+rVV10 single point with independent-particle optics (22 atoms, 72 k-points, 204 bands, k·p interpolation between the k-points, spin-polarised): 83 s on 16 vCPUs (AMD EPYC).", "r²SCAN+rVV10 single point with independent-particle optics (22 atoms, 72 k-points, 1 k-point for the optics, 33 empty bands, spin-polarised): 70 s on 16 vCPUs (Intel Xeon).", "Together these used 63 vCPU-minutes."]}}